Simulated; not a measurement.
{"formula": "BaRhSb", "space_group": "P2_1/c", "property": "band gap", "method": {"name": "HSE06, without phonons or spin–orbit coupling, but for the values that name the coupling", "program": "dft", "known_error": "In our tests HSE06 closed several narrow gaps, of up to 0.3 eV, and an optical one of 0.75 eV. A zero can also be false where the real crystal has a lower symmetry."}, "caution": "The crystal's structure or ground state is in some doubt; see the notes after the results.", "structure": {"cell": {"a": 6.761, "b": 6.975, "c": 8.377, "beta": 121.75}, "sites": [["Ba", "4e", 0.2071, 0.1383, 0.4117], ["Rh", "4e", 0.386, 0.6049, 0.3269], ["Sb", "4e", 0.2778, 0.6355, 0.5785]], "relaxed_in": "r²SCAN+rVV10", "starting_structure": "a guess, made by putting other elements into another crystal's structure, and relaxing or resizing it with learned potentials"}, "values": {"band_gap_eV": 0.0, "band_gap_with_spin_orbit_eV": 0.0}, "ground_state": {"method": "r²SCAN+rVV10", "program": "dft", "energy_above_hull_meV_per_atom": 0, "band_gap_eV": 0.0, "band_gap_with_spin_orbit_eV": 0.0, "magnetic_order": "none"}, "notes_on_the_results": {"notes": ["The valence and conduction bands overlap, by at least 0.27 eV.", "When HSE06 is made self-consistent with spin–orbit coupling, any gap is still under 0.05 eV.", "The remaining notes are on the crystal's structure and ground state.", "Learned potentials relaxed some other structures of this formula and put them higher, and DFT didn't calculate them, so one may still be lower."]}, "run_times": {"this_property": ["HSE06 single point with band energies (12 atoms, 48 k-points, bands at 8 k-points): 54 s on 16 vCPUs (Intel Xeon).", "HSE06+SOC single point with band energies (12 atoms, 48 k-points, bands at 3 k-points): 4.9 min on 32 vCPUs (Intel Xeon).", "Together these used 2.9 vCPU-hours."]}}